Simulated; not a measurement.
{"molecule": "Cu(dmae)2", "what": "How bis(2-dimethylaminoethoxo)copper ionises, takes up an electron and breaks into ions, in the gas", "formula": "C8H20CuN2O2", "ligands": {"dmae": "2-dimethylaminoethoxo"}, "about": "Each species is calculated as one molecule in vacuum, in its lowest form found. Molecules are chosen to fill series, and some have never been made.", "series": ["The ions of M(dmae)2, in the gas", "The ions of CuX2, in the gas", "Ions by the loss of dmae from M(dmae)2, in the gas", "Ions by the loss of X from CuX2, in the gas"], "method": {"program": "PySCF 2.15.1, with density fitting. Our own code converges most of its orbitals, by direct minimisation, moves the atoms, and does some of its sums in a faster order.", "structures": "Relaxed in ωB97X-D3(BJ) and def2-TZVP (def2-SVP on C and H past 12 atoms), with core potentials beyond Kr, and with diffuse s and p functions for an anion. Differences of its forces gave the harmonic vibrations. Hirshfeld's charges and spins rest on spherical, spin-restricted Hartree–Fock atoms in their ground configurations, with fractional fillings.", "search": "A neutral's shapes, conformers and spins were searched with the learned potential OrbMol-v2, and then with DFT. Each ion was relaxed in its likely spins, first in def2-SVP, from the neutral's structure, from forms that the potential proposed and, with up to 8 atoms, from stretched and bent ones. It's the lowest form that any start reached, even if its bonds changed. Other isomers weren't searched for, and may lie lower. dmae⁺ was also given a start with a hydrogen moved on to its N. For dmae⁺, a low form with other bonds that the search had passed over was then tried in ωB97M-V. Whatever its spin, such a further form is given only if, with the shared terms, it's over 0.05 eV below the first in ωB97M-V, and below it in another functional too.", "energies": "Differences of single points on those structures, with all electrons and scalar relativity (X2C), in x2c-TZVPPall with diffuse s, p and d functions (on H, x2c-TZVPall with a diffuse s). Each electronic state is the lowest found in ωB97X-D3(BJ), and the other methods start from it. Open shells are unrestricted, and so is a singlet where that was found to lower it. The main method is ωB97M-V, whose VV10 term is added after convergence, and B2GP-PLYP is a double hybrid. Each species has the spin that is lowest in ωB97M-V, unless all three other functionals put another lower. PBE0, and r²SCAN more so, tend to spread a hole or an extra electron too widely, which makes such ions too stable. An anion counts only if it holds its electron, in ωB97M-V and at its own structure, since the energy of one that doesn't depends on the basis.", "shared_terms": "Every method's value includes the same spin–orbit shift, from two-component X2C with Boettger's screening, in a split-valence basis, with 30% exact and 70% non-collinear Slater exchange, whose spin part is scaled where a transition metal's spin would otherwise change. In tests that scaling itself lowered a state by up to 0.14 eV (2% of an ionisation energy), and which states had it isn't recorded. The shift can also miss much of a degenerate level's lowering, which matters most in small radicals of heavy metals. Adiabatic values and thresholds are for 0 K, with the same unscaled zero-point energies. Vertical ones have none. An affinity is positive where the anion lies below the neutral.", "neutrals_whose_search_was_refined_in_PBE0-D3(BJ)_in_dft": ["Cu(dmae)2", "Cu(dmae)", "dmae"]}, "checks_against_measurements": ["On 24 measured vertical ionisation energies of transition metals' compounds (d⁰ and d¹⁰ halides and oxides, metallocenes and two carbonyls), ωB97M-V is off by a mean of 0.22 eV (2.3%), which passes the limit of 5% that was set beforehand, as do its trends. It had no case like this one, so this counts as unchecked.", "On 23 measured adiabatic ionisation energies of transition metals' compounds (small oxides, carbonyls, Cp compounds and three monofluorides), ωB97M-V is off by a mean of 0.22 eV (2.9%), which passes the limit of 5% that was set beforehand, as do its trends. It had no case like this one, so this counts as unchecked.", "On 36 measured adiabatic electron affinities of transition metals' compounds (mostly oxides and carbonyls, with only two halides), ωB97M-V is off by a mean of 0.20 eV (9.8%), which passes the limit of 12% that was set beforehand, as do its trends. It had no case like this one, so this counts as unchecked.", "On 14 measured vertical detachment energies (two thirds of them of metal halides' closed-shell anions), ωB97M-V is off by a mean of 0.13 eV (2.7%), but that is too few to judge. It gave no value for 1 more. Its mean signed error is -2.0%, and its largest is 0.22 eV. Its differences between related molecules are 17% off, and 5 of the 5 that are clearly not zero have the right sign. The other methods' mean errors are PBE0-D3(BJ) 11.1% on 14, r²SCAN-D4 15.0% on 14, B2GP-PLYP-D3(BJ) 5.4% on 14, CCSD(T) 1.2% on 14.", "On 16 measured thresholds of dissociative ionisation (of halomethanes, three hydrides and three carbonyls), ωB97M-V is off by a mean of 0.25 eV (2.1%), which passes the limit of 3% that was set beforehand, as do its trends. It had no case like this one, so this counts as unchecked.", "Vertical affinities and the other thresholds have no check of their own."], "check_of_the_search": "120 of these molecules, of up to 25 atoms, were drawn at random and calculated again from other starts, with twice the search. Of 63 main-group ones, 59 kept their ionisation energies and adiabatic affinity within 0.05 eV (about 0.5% of an ionisation energy), and in 1 a value changed by over 0.2 eV or only one search found the ion. Of 57 with a transition metal, 54 kept their ionisation energies and adiabatic affinity within 0.05 eV (about 0.5% of an ionisation energy), and in none a value changed by over 0.2 eV or only one search found the ion.", "check_in_a_second_code": "Psi4 1.11 repeated ωB97M-V's single points for 56 small molecules drawn at random, from its own first guess and with no search for the electronic state. Of 99 adiabatic ionisation energies and affinities, 88 agree within 0.02 eV (about 0.2% of an ionisation energy, or 1% of an affinity), and 9 differ by over 0.1 eV. In 8 of those Psi4's total energies are the higher, as they would be if it stopped in a higher state. The median difference is 0.3 meV. ", "doubts": ["Some of these results are doubtful; see the notes after them."], "ionisation": {"vertical_ionisation_energy": {"eV": {"ωB97M-V": 7.26, "PBE0-D3(BJ)": 6.91, "r²SCAN-D4": 6.38, "B2GP-PLYP-D3(BJ)": 6.38}, "agreement": "They agree on its sign, and span 0.88 eV (12% of ωB97M-V's).", "of_which_eV": {"spin–orbit": 0.0}}, "adiabatic_ionisation_energy": {"eV": {"ωB97M-V": 6.78, "PBE0-D3(BJ)": 6.55, "r²SCAN-D4": 6.05, "B2GP-PLYP-D3(BJ)": 6.09}, "agreement": "They agree on its sign, and span 0.73 eV (11% of ωB97M-V's).", "of_which_eV": {"zero-point": 0.1, "spin–orbit": 0.0}}, "the_ion's_relaxation_from_the_neutral's_structure_in_ωB97M-V_eV": -0.58, "the_orbital_that_is_emptied_in_ωB97M-V": {"percent_on": {"Cu 3d": 37, "O 2p": 28, "N 2p": 22, "H 1s": 6}, "rms_radius_Å": 1.9, "without_that_electron_it_is_a": "singlet"}}, "attachment": {"adiabatic_electron_affinity": {"the_ion_is": "rearranged", "eV": {"ωB97M-V": 0.92, "PBE0-D3(BJ)": 0.78, "r²SCAN-D4": 0.71, "B2GP-PLYP-D3(BJ)": 1.42}, "agreement": "They agree on its sign, and span 0.71 eV (77% of ωB97M-V's).", "of_which_eV": {"zero-point": 0.15, "spin–orbit": 0.0}}, "anion's_vertical_detachment_energy": {"the_ion_is": "rearranged", "eV": {"ωB97M-V": 2.78, "PBE0-D3(BJ)": 2.46, "r²SCAN-D4": 2.19, "B2GP-PLYP-D3(BJ)": 3.5}, "agreement": "They agree on its sign, and span 1.31 eV (47% of ωB97M-V's).", "of_which_eV": {"spin–orbit": -0.01}}, "the_extra_electron's_orbital_in_the_relaxed_anion_in_ωB97M-V": {"percent_on": {"Cu 3d": 55, "O 2p": 25, "Cu 4s": 11}, "rms_radius_Å": 1.6, "without_that_electron_it_is_a": "doublet"}, "notes": ["At the neutral's structure, Cu(dmae)2⁻ isn't bound in these calculations, so no vertical affinity is given.", "Cu(dmae)2⁻ has 2 stretched or broken Cu–N bonds (2.88, 3.82 Å).", "A spectrum is unlikely to show the adiabatic value, since that form is so unlike the neutral, and a barrier may lie between them."]}, "breaking": {"a_threshold_is": "The least energy that an electron has to bring, for two parts at rest in their lowest forms. An ion can appear later than that, since no barrier or rate of breaking is calculated, and attachment happens only at the molecule's resonances, which aren't calculated either. A negative threshold means that the step gives out energy. To break a bond into neutrals or an ion pair, an electron usually has to excite the molecule first, which can take several eV more than the energy given. Only the breaks that are listed were calculated, and another, such as one within a ligand or the loss of H2 or HX, may need less.", "breaks": [{"parts": [{"species": "Cu(dmae)", "name": "(2-dimethylaminoethoxo)copper", "spins": {"Cu(dmae)": "singlet", "Cu(dmae)⁺": "doublet", "Cu(dmae)⁻": "doublet"}, "in_ωB97M-V_eV": {"adiabatic ionisation energy": 7.1, "adiabatic electron affinity": 0.36}}, {"species": "dmae", "name": "2-dimethylaminoethoxyl radical", "spins": {"dmae": "doublet", "dmae⁺": "singlet", "dmae⁻": "singlet"}, "in_ωB97M-V_eV": {"adiabatic ionisation energy, to dmae⁺ (rearranged)": 4.69, "adiabatic electron affinity": 1.74}, "notes": ["dmae⁺ has 1 stretched or broken C–H bond (2.31 Å) and 1 new N–H contact at a bonding distance (1.03 Å).", "In the search's def2-SVP, the lowest form with the neutral's bonds is a triplet 3.1 eV higher, which may not be a minimum."]}], "thresholds": [{"bond dissociation energy at 0 K": "Cu(dmae)2 → Cu(dmae) + dmae", "eV": {"ωB97M-V": 3.65, "PBE0-D3(BJ)": 3.59, "r²SCAN-D4": 3.76, "B2GP-PLYP-D3(BJ)": 3.27}, "agreement": "They agree on its sign, and span 0.49 eV (13% of ωB97M-V's).", "of_which_eV": {"zero-point": -0.17, "spin–orbit": 0.0}}, {"dissociative ionisation": "e⁻ + Cu(dmae)2 → Cu(dmae)⁺ + dmae + 2 e⁻", "eV": {"ωB97M-V": 10.75, "PBE0-D3(BJ)": 10.47, "r²SCAN-D4": 10.47, "B2GP-PLYP-D3(BJ)": 10.95}, "agreement": "They agree on its sign, and span 0.48 eV (4% of ωB97M-V's).", "of_which_eV": {"zero-point": -0.13, "spin–orbit": 0.0}, "dissociation_energy_of_Cu(dmae)2⁺_into_these_in_ωB97M-V_eV": 3.97}, {"dissociative ionisation": "e⁻ + Cu(dmae)2 → Cu(dmae) + dmae⁺ (rearranged) + 2 e⁻", "eV": {"ωB97M-V": 8.34, "PBE0-D3(BJ)": 8.48, "r²SCAN-D4": 8.82, "B2GP-PLYP-D3(BJ)": 7.83}, "agreement": "They agree on its sign, and span 0.99 eV (12% of ωB97M-V's).", "of_which_eV": {"zero-point": -0.04, "spin–orbit": 0.0}, "dissociation_energy_of_Cu(dmae)2⁺_into_these_in_ωB97M-V_eV": 1.55}, {"dissociative attachment": "e⁻ + Cu(dmae)2 → Cu(dmae)⁻ + dmae", "eV": {"ωB97M-V": 3.29, "PBE0-D3(BJ)": 3.08, "r²SCAN-D4": 3.12, "B2GP-PLYP-D3(BJ)": 2.93}, "agreement": "They agree on its sign, and span 0.36 eV (11% of ωB97M-V's).", "of_which_eV": {"zero-point": -0.23, "spin–orbit": 0.0}, "dissociation_energy_of_Cu(dmae)2⁻_into_these_in_ωB97M-V_eV": 4.21}, {"dissociative attachment": "e⁻ + Cu(dmae)2 → Cu(dmae) + dmae⁻", "eV": {"ωB97M-V": 1.91, "PBE0-D3(BJ)": 2.02, "r²SCAN-D4": 2.25, "B2GP-PLYP-D3(BJ)": 1.45}, "agreement": "They agree on its sign, and span 0.80 eV (42% of ωB97M-V's).", "of_which_eV": {"zero-point": -0.22, "spin–orbit": 0.0}, "dissociation_energy_of_Cu(dmae)2⁻_into_these_in_ωB97M-V_eV": 2.83}, {"ion pair": "e⁻ + Cu(dmae)2 → Cu(dmae)⁻ + dmae⁺ (rearranged) + e⁻", "eV": {"ωB97M-V": 7.97, "PBE0-D3(BJ)": 7.98, "r²SCAN-D4": 8.19, "B2GP-PLYP-D3(BJ)": 7.49}, "agreement": "They agree on its sign, and span 0.70 eV (9% of ωB97M-V's).", "of_which_eV": {"zero-point": -0.1, "spin–orbit": 0.0}}]}], "notes": ["In ωB97M-V the lowest dissociative ionisation here is e⁻ + Cu(dmae)2 → Cu(dmae) + dmae⁺ (rearranged) + 2 e⁻, at 8.34 eV. It's the lowest in the other methods too.", "Of the thresholds given, the lowest whose ion keeps its own bonds is e⁻ + Cu(dmae)2 → Cu(dmae)⁺ + dmae + 2 e⁻, at 10.75 eV.", "In ωB97M-V the lowest dissociative attachment here is e⁻ + Cu(dmae)2 → Cu(dmae) + dmae⁻, at 1.91 eV. It's the lowest in the other methods too."]}, "structures": [{"species": "Cu(dmae)2", "spin": "doublet", "⟨S²⟩_in_ωB97M-V": 0.75, "in_ωB97X-D3(BJ)": {"parts": [{"part": "Cu", "count": 1, "Hirshfeld_charge_e": 0.57, "Hirshfeld_spin": 0.66}, {"part": "dmae", "count": 2, "distances_Å": {"Cu–O": 1.878, "Cu–N": 2.064}, "Hirshfeld_charge_e": -0.28, "Hirshfeld_spin": 0.17}], "angles_degrees": {"N–Cu–N": [179], "N–Cu–O": [87, 93], "O–Cu–O": [176]}, "zero_point_energy_eV": 7.957, "atoms_Å": "Cu 0.000 0.000 0.000; O 1.795 0.179 0.522; C 2.587 0.738 -0.473; C 2.076 0.319 -1.854; N 0.612 0.510 -1.904; C -0.035 -0.307 -2.934; C 0.235 1.920 -2.066; H 3.643 0.407 -0.386; H 2.615 1.850 -0.413; H 2.263 -0.757 -1.985; H 2.573 0.861 -2.683; H 0.232 -1.363 -2.784; H -1.123 -0.207 -2.830; H 0.285 0.003 -3.947; H 0.699 2.525 -1.275; H -0.857 2.002 -1.979; H 0.563 2.308 -3.049; O -1.810 -0.066 -0.496; C -2.659 -0.179 0.598; C -1.988 -0.995 1.706; N -0.613 -0.493 1.908; C 0.267 -1.482 2.537; C -0.581 0.767 2.662; H -2.957 0.816 1.002; H -3.606 -0.688 0.326; H -1.902 -2.039 1.368; H -2.556 -0.983 2.657; H 1.291 -1.086 2.542; H 0.256 -2.408 1.946; H -0.063 -1.709 3.568; H -0.937 0.618 3.698; H 0.453 1.140 2.674; H -1.221 1.513 2.171"}}, {"species": "Cu(dmae)2⁺", "spin": "singlet", "spins_relaxed": ["singlet", "triplet"], "starts_relaxed": {"by the learned potential": 44, "by DFT": 5}, "in_ωB97X-D3(BJ)": {"parts": [{"part": "Cu", "count": 1, "Hirshfeld_charge_e": 0.68}, {"part": "dmae", "count": 2, "distances_Å": {"Cu–O": 1.79, "Cu–N": 1.929}, "Hirshfeld_charge_e": 0.16}], "angles_degrees": {"N–Cu–N": [177], "N–Cu–O": [89, 91], "O–Cu–O": [179]}, "zero_point_energy_eV": 8.058, "atoms_Å": "Cu 0.000 0.000 0.000; O -0.090 -0.140 -1.782; C 1.182 -0.106 -2.395; C 2.130 -0.857 -1.489; N 1.896 -0.340 -0.101; C 2.349 -1.317 0.914; C 2.562 0.966 0.123; H 1.522 0.932 -2.569; H 1.115 -0.596 -3.382; H 1.866 -1.924 -1.483; H 3.197 -0.756 -1.748; H 1.811 -2.264 0.773; H 2.137 -0.922 1.913; H 3.430 -1.488 0.790; H 3.653 0.841 0.042; H 2.303 1.323 1.128; H 2.228 1.694 -0.628; O 0.085 0.119 1.784; C -1.061 0.725 2.345; C -2.250 0.259 1.537; N -1.879 0.426 0.093; C -2.699 -0.450 -0.771; C -2.005 1.836 -0.351; H -1.154 0.405 3.397; H -0.977 1.828 2.346; H -3.190 0.797 1.743; H -2.410 -0.815 1.704; H -2.558 -1.496 -0.469; H -2.384 -0.325 -1.813; H -3.760 -0.175 -0.657; H -1.659 1.907 -1.390; H -3.059 2.149 -0.286; H -1.396 2.489 0.288"}}, {"species": "Cu(dmae)2⁻", "spin": "singlet", "spins_relaxed": ["singlet", "triplet"], "starts_relaxed": {"by the learned potential": 24, "by DFT": 4}, "in_ωB97X-D3(BJ)": {"parts": [{"part": "Cu", "count": 1, "Hirshfeld_charge_e": 0.26}, {"part": "dmae", "count": 1, "distances_Å": {"Cu–O": 1.855, "Cu–N": 3.819}, "Hirshfeld_charge_e": -0.64}, {"part": "dmae", "count": 1, "distances_Å": {"Cu–O": 1.857, "Cu–N": 2.878}, "Hirshfeld_charge_e": -0.62}], "angles_degrees": {"N–Cu–N": [90], "N–Cu–O": [53, 76, 107, 128], "O–Cu–O": [177]}, "zero_point_energy_eV": 7.808, "atoms_Å": "Cu 0.000 0.000 0.000; O 1.753 0.170 -0.582; C 2.778 -0.034 0.317; C 3.495 1.257 0.749; N 2.704 2.283 1.435; C 1.872 3.092 0.554; C 1.935 1.757 2.549; H 3.581 -0.686 -0.119; H 2.453 -0.567 1.242; H 3.937 1.731 -0.145; H 4.335 0.977 1.420; H 1.017 2.537 0.126; H 1.489 3.961 1.120; H 2.481 3.470 -0.282; H 2.596 1.178 3.216; H 1.098 1.100 2.237; H 1.514 2.595 3.131; O -1.782 -0.107 0.510; C -2.180 -1.141 1.319; C -1.368 -1.306 2.615; N 0.055 -1.557 2.420; C 0.335 -2.763 1.670; C 0.777 -1.532 3.672; H -3.234 -0.993 1.664; H -2.196 -2.131 0.795; H -1.456 -0.369 3.190; H -1.828 -2.123 3.229; H 1.423 -2.873 1.547; H -0.104 -2.694 0.665; H -0.059 -3.680 2.171; H 0.474 -2.356 4.363; H 1.860 -1.621 3.486; H 0.599 -0.576 4.188"}}], "notes_on_the_results": {"doubts": ["ωB97M-V lies 0.34 eV outside the other functionals' range for the vertical ionisation energy, so the main value is unsure. In smaller compounds of transition metals where it did so, CCSD(T) usually lay towards the others.", "The double hybrid lies 0.73 eV outside the other functionals' range for the anion's vertical detachment energy. Either side may be wrong, as where one determinant describes a species badly.", "In B2GP-PLYP-D3(BJ), Cu(dmae)2 at the anion's structure slid away from the electronic state that it started in."]}, "run_times": ["ωB97X-D3(BJ) relaxations of a neutral species, with its vibrations, and its single points in four functionals and with spin–orbit coupling, and its ions at that structure, its Hartree–Fock orbitals and its dipole in small fields, in PySCF (33 atoms): 6,271 s on 16 vCPUs (AMD EPYC).", "search over the ions' shapes, conformers and spins, with the learned potential OrbMol-v2, 3 runs (16 to 33 atoms): 41 to 229 s each on 4 vCPUs (AMD EPYC, Intel Xeon).", "ωB97X-D3(BJ) relaxations of a cation, with its vibrations, and its single points in four functionals and with spin–orbit coupling, in PySCF (33 atoms): 2,791 s on 16 vCPUs (AMD EPYC).", "ωB97X-D3(BJ) relaxations of an anion, with its vibrations, and its single points in four functionals and with spin–orbit coupling, in PySCF (33 atoms): 3,930 s on 16 vCPUs (AMD EPYC).", "ωB97X-D3(BJ) relaxations of a neutral species, with its vibrations, and its single points in four functionals and with spin–orbit coupling, and its ions at that structure, its Hartree–Fock orbitals and its dipole in small fields, in PySCF, 2 runs (16 to 17 atoms): 694 to 1,078 s each on 8 vCPUs (AMD EPYC).", "ωB97X-D3(BJ) relaxations of a cation, with its vibrations, and its single points in four functionals and with spin–orbit coupling, in PySCF, 2 runs (16 to 17 atoms): 469 to 823 s each on 8 vCPUs (AMD EPYC, Intel Xeon).", "ωB97X-D3(BJ) relaxations of an anion, with its vibrations, and its single points in four functionals and with spin–orbit coupling, in PySCF, 2 runs (16 to 17 atoms): 386 to 947 s each on 8 vCPUs (AMD EPYC).", "ωB97X-D3(BJ) relaxations of a cation, with a single point in ωB97M-V, in PySCF (16 atoms): 28 s on 4 vCPUs (AMD EPYC)."]}